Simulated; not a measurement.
{"formula": "BaMg2CoH8", "space_group": "P-3m1", "property": "electric field gradients and quadrupole couplings", "method": {"name": "r²SCAN", "program": "dft", "known_error": "In our tests on 74 crystals, 83 quadrupole couplings of various elements lay typically 10% from the measured ones, and within 25% four times in five, though small ones can be far off."}, "notes": ["The gradients are for atoms at rest. Vzz is the tensor's principal value of largest size. A coupling is the size of eQVzz/h, for the isotope's tabulated quadrupole moment Q (Stone, IAEA, INDC(NDS)-0833, 2021). A site's number counts its element's sites in the structure's order.", "Our tests had no ²H."], "values": {"sites": {"Ba": {"Vzz_1e21_V_per_m2": 0.44, "asymmetry": 0.0, "isotope": "137Ba", "quadrupole_coupling_size_MHz": 2.53, "highest_NQR_line_MHz": 1.27}, "Mg": {"Vzz_1e21_V_per_m2": -1.01, "asymmetry": 0.0, "isotope": "25Mg", "quadrupole_coupling_size_MHz": 4.88, "highest_NQR_line_MHz": 1.46}, "Co": {"Vzz_1e21_V_per_m2": -2.26, "asymmetry": 0.0, "Vzz_axis": "along c", "isotope": "59Co", "quadrupole_coupling_size_MHz": 22.9, "highest_NQR_line_MHz": 4.91}, "H1": {"Vzz_1e21_V_per_m2": 0.29, "asymmetry": 0.0, "isotope": "2H", "quadrupole_coupling_size_MHz": 0.02, "highest_NQR_line_MHz": 0.015}, "H2": {"Vzz_1e21_V_per_m2": 0.74, "asymmetry": 0.09, "isotope": "2H", "quadrupole_coupling_size_MHz": 0.051, "highest_NQR_line_MHz": 0.04}}}, "structure": {"cell": {"a": 4.482, "c": 7.049}, "sites": [["Ba", "1a", 0, 0, 0], ["Mg", "2d", "1/3", "2/3", 0.382], ["Co", "1b", 0, 0, 0.5], ["H", "2d", "1/3", "2/3", 0.1159], ["H", "6i", 0.1603, 0.8397, 0.6321]], "relaxed_in": "r²SCAN", "starting_structure": "a calculated one, made by putting other elements into a structure from the Materials Project or the Crystallography Open Database and relaxing it with the learned potential PET-OMat"}, "ground_state": {"method": "r²SCAN", "program": "dft", "energy_above_hull_meV_per_atom": 0, "magnetic_order": "none"}, "notes_on_the_results": {"notes": ["By Löwdin's projections, Co's d orbitals hold 8.10 electrons, and dxy + dx²−y² − (dxz + dyz)/2 − dz² is −0.01, with z along the axis of Vzz. These counts move charge from anions to cations, so they compare only between sites with like neighbours, and to about 0.03 electron. A positive imbalance makes Vzz more positive, but uneven p orbitals, which aren't counted, often outweigh it.", "At Ba, Mg, H1 and H2, a coarser mesh of k-points may change the gradient by up to a quarter, or by 0.04 × 10²¹ V/m² where it is small.", "The remaining notes are on the crystal's structure and ground state.", "The ground state's Fermi level lies about 0.8 eV above a gap of about 2.1 eV, with 1 electron between them for every 12 atoms."]}, "run_times": {"this_property": ["r²SCAN single point with electric field gradients (12 atoms, 1,728 k-points): 10 s on 16 vCPUs (Intel Xeon).", "r²SCAN single point with electric field gradients (12 atoms, 847 k-points): 5 s on 4 vCPUs (AMD EPYC).", "r²SCAN single point (12 atoms, 847 k-points): 7 s on 4 vCPUs (AMD EPYC).", "Together these used 3.5 vCPU-minutes."]}}